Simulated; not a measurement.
{"formula": "LaPS4", "space_group": "P2_1/m", "property": "spin–orbit splittings at the band edges", "method": {"name": "r²SCAN with spin–orbit coupling", "program": "dft", "known_error": "In our tests on 11 semiconductors with no atom heavier than tellurium, r²SCAN's split-off energies were typically 5% under the measured ones (in Carrier and Wei, arXiv:cond-mat/0403409), while its gaps are usually too narrow, and its spin splittings have had only one test against measurement (Sakano et al., arXiv:1205.3005)."}, "notes": ["The bands, and so the gap, were made self-consistent with spin–orbit coupling, with no atom moved.", "The crystal has an inversion, which with time reversal keeps every level twofold, so no band's spins are split.", "Coordinates of k are in the reciprocal axes of the conventional cell.", "The remaining notes are on the crystal's structure and ground state.", "The gap in r²SCAN+rVV10 is typically 20 to 30% too narrow, by our tests."], "caution": "The crystal's structure or ground state is in some doubt; see the notes after the results.", "structure": {"cell": {"a": 5.755, "b": 8.884, "c": 5.893, "beta": 100.14}, "sites": [["La", "2e", 0.1273, 0.25, 0.1904], ["P", "2e", 0.6116, 0.25, 0.6927], ["S", "2e", 0.2583, 0.25, 0.6953], ["S", "2e", 0.6497, 0.25, 0.3577], ["S", "4f", 0.2252, 0.5731, 0.1209]], "relaxed_in": "r²SCAN+rVV10", "starting_structure": "a calculated one from the Alexandria database"}, "values": {"r²SCAN_gap_without_the_coupling_eV": 1.75, "r²SCAN_gap_with_the_coupling_eV": 1.75, "valence_top_at": "near k = (0.52, 0, −0.45)", "conduction_bottom_at": "zone-boundary point k = (0.5, 0, −0.5)", "valence_spin_splitting_meV": 0, "valence_spin_splitting_coefficient_α_eV_Å": 0, "conduction_spin_splitting_meV": 0, "conduction_spin_splitting_coefficient_α_eV_Å": 0}, "ground_state": {"method": "r²SCAN+rVV10", "program": "dft", "energy_above_hull_meV_per_atom": 76, "magnetic_order": "none"}, "notes_on_the_results": {"notes": ["Without the coupling, neither edge is a threefold level that lies clear of the other bands, so no split-off energy is given.", "The remaining notes are on the crystal's structure and ground state.", "The crystal lies 76 meV per atom above another structure of this formula, one from the Materials Project in space group I4_1/acd."]}, "run_times": {"this_property": ["r²SCAN single point, 2 runs (12 atoms): 7 s (36 k-points) and 24 s (150 k-points) on 4 vCPUs.", "r²SCAN single point with band energies (12 atoms, 36 k-points, bands at 95 k-points): 25 s on 16 vCPUs (Intel Xeon).", "r²SCAN single point with band energies, 2 runs (12 atoms, 36 k-points): 18 s (bands at 25 k-points) and 21 s (bands at 31 k-points) on 4 vCPUs (Intel Xeon).", "r²SCAN+SOC single point with band energies (12 atoms, 36 k-points, with a search for the band edges over many further k-points): 30 s on 16 vCPUs (Intel Xeon).", "Together these used 19 vCPU-minutes."]}}